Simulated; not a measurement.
{"formula": "TlCuPO4", "space_group": "C2/c", "property": "refractive index and optical absorption", "method": {"name": "r²SCAN by independent particles, moved to HSE06's gap, without excitons, local fields, phonons or spin–orbit coupling", "program": "dft", "known_error": "We have no test on magnets, and in our tests on 54 other crystals with direct gaps over 1.2 eV, it missed the refractive index measured below the gap by 3% on average."}, "notes": ["The onsets share the error of HSE06's gap. In our tests on nine magnetic oxides of copper, HSE06's gap was always wider than the measured one, by 1.4 eV on average.", "Coordinates of k are in the reciprocal axes of the conventional cell.", "The remaining notes are on the crystal's structure and ground state.", "r²SCAN can choose the wrong magnetic order, or give one to a crystal that really has none."], "caution": "Some of these results are doubtful; see the notes after them.", "values": {"refractive_index_at_long_wavelengths": 1.88, "electronic_permittivity": 3.52, "refractive_index_at_589_nm": 1.93, "refractive_index_at_589_nm_by_polarisation": {"at 33° from a": 1.83, "along b": 1.97, "at 37° from c": 1.98}, "birefringence_at_long_wavelengths": 0.125, "birefringence_at_589_nm": 0.15, "abbe_number": 19, "onset_of_direct_absorption_at_1_per_μm_eV": 3.48, "onset_above_band_gap_eV": 0.05, "onset_of_direct_absorption_at_10_per_μm_eV": 3.56, "direct_absorption_at_589_nm_per_μm": 0, "efficiency_of_an_ideal_solar_cell_0.5_μm_thick_by_direct_absorption_percent": 1.3}, "structure": {"cell": {"a": 6.737, "b": 6.938, "c": 17.953, "beta": 93.55}, "sites": [["Tl", "8f", 0.0076, 0.2056, 0.4378], ["Cu", "8f", 0.2484, 0.0755, 0.7494], ["P", "8f", 0.0299, 0.3259, 0.8538], ["O", "8f", 0.0937, 0.1409, 0.6602], ["O", "8f", 0.0944, 0.4888, 0.1616], ["O", "8f", 0.1252, 0.3314, 0.9322], ["O", "8f", 0.1965, 0.3252, 0.7948]], "relaxed_in": "r²SCAN", "starting_structure": "a calculated one from the Materials Project"}, "ground_state": {"method": "r²SCAN", "program": "dft", "energy_above_hull_meV_per_atom": 0, "magnetic_order": "antiferromagnetic"}, "notes_on_the_results": {"notes": ["Every transition is moved up by 1.78 eV, which makes the least direct gap 3.48 eV, as in HSE06. The band gap in HSE06 is 3.43 eV, and without phonons nothing is absorbed between the two.", "The transition across r²SCAN's least direct gap, at a point near k = (0.26, 0.41, −0.35), is weak: its Kane energy 2|p|²/m is 0.05 eV, as a mean over polarisations. No transition at that point up to 3.0 eV higher has a mean Kane energy of 1 eV. But absorption is strong just above that gap, so the transition across the least direct gap doesn't describe the edge.", "Some polarisation reaches 1 per μm at 3.48 eV, and at 3.61 eV all of them do, a spread of 0.13 eV. The first polarisation lies along b and the last at 31° from c, 90° apart.", "Up to 10 eV, the mean ε₂, smoothed, has peaks of 1.7 at 3.7 eV, 1.7 at 4.9 eV and 3.6 at 8.1 eV.", "The shift exceeds the gap that it corrects, so the strength of the absorption near the edge is uncertain. Where that absorption is strong, the index is uncertain too, even at long wavelengths. In a magnet one shift for all transitions is crude, and those within an ion's own shell, which colour many such crystals, are missing. Local fields, which are strong in a molecule or a molecular ion, would lower the index most along its bonds, and can halve the birefringence. If p, d or f levels of Tl form a band edge, spin–orbit coupling mixes them, which can brighten a weak or forbidden transition, though not one that parity forbids, and can shrink the spread between polarisations.", "The remaining notes are on the crystal's structure and ground state.", "Without a U, the gap in r²SCAN of a compound with moments on an open d shell can be several times too narrow."]}, "run_times": {"this_property": ["HSE06 single point with band energies (28 atoms, 18 k-points, bands at 8 k-points, spin-polarised): 3.5 min on 16 vCPUs (AMD EPYC).", "r²SCAN single point with independent-particle optics, 2 runs (28 atoms, 96 k-points, spin-polarised): 2.4 min (1 k-point for the optics, 41 empty bands) and 23 min (88 empty bands) on 16 vCPUs (AMD EPYC).", "Together these used 7.7 vCPU-hours."]}}